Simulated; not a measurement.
{"subject": "Segregation of Cl to the coincidence interface of Mo(110) with O-terminated α-quartz SiO2(0001)", "series": ["Guests at the coincidence interface of Mo(110) with O-terminated α-quartz SiO2(0001), in which the guest changes", "Cl at the interfaces of Mo (bcc), in which the other material or the faces that meet changes"], "method": "Plane-wave PAW r²SCAN, at a cutoff of 540 eV, with no spin–orbit coupling, zero-point energy or entropy. The periodic cell has 203 sites and one guest for every 1.19 nm² of the interface, 9.5 Å from its images. Its size is fixed, and its second interface, whose atoms are held, is 12.6 Å away across the Mo. The learned potential PET-MAD proposed forms at the interface from 114 starts. r²SCAN relaxed 6 of those forms, mostly the likeliest to be lowest. The perfect crystal, in a cell of 128 sites, was searched likewise. The starts had the guest both on sites and in holes, and an atom that it replaces goes to the perfect crystal. A guest beside a vacancy wasn't tried, and a large one may lie lower there. Nor was it tried on the sites of the SiO2 or inside that, where it may lie lower. Relaxations ran to 0.015 eV/Å, looser than the program's default, on 3 k-points with a Gaussian smearing of 0.25 eV. Each energy is a single point on 20 k-points, at a smearing of 0.15 eV, with a search for lower electronic states, extrapolated to no smearing. In those the program solves a few k-points and interpolates to the rest, which isn't its default, and the search's trials take a coarser mesh. The other cells' meshes are about as dense. The other methods are such single points on r²SCAN's lowest structures, scaled to their own volume of Mo: PBEsol (510 eV, lengths × 0.9932) and RPBE (510 eV, lengths × 1.008). Neighbours are an element's atoms up to 1.25 times as far as its nearest. A segregation energy is a form's energy less that of the guest's lowest form in the perfect crystal, so a negative one means that the interface binds it. Whether the guest would dissolve or precipitate isn't tested.", "known_errors": "In our tests on 6 cases at interfaces, twice the area moved the lowest segregation energy by 0.04 eV on average (8% of the mean size, and at most 0.11 eV), and the change in the work of separation by 0.07 eV on average (8% of the mean size, and at most 0.18 eV). Harder searches on other potentials found a form over 0.05 eV lower, in the bulk or at the interface, in none of 20 random cases, and on the faces in 4 of 20. None of those tests had a compound wire or SiO2. ", "lab_check": "Too few measurements could be compared to pass or fail our segregation energies at interfaces. Against the only one, a loosely measured enthalpy at Al's interface with Al₂O₃, r²SCAN bound the guest too weakly, by 57% of the measured size.", "clean_interface": {"method": "r²SCAN", "surface_cells_of_wire_and_partner": [17, 6], "angle_between_their_shortest_lattice_vectors_deg": 4.7, "wire_strain_percent": 0, "partner_principal_strains_percent": [-0.9, -4.3], "wire_thickness_A": 12.6, "partner_thickness_A": 11.2, "wire_atoms_in_a_full_layer": 17, "wire_atoms_added_at_the_interface": -1, "wires_outer_layers": [{"atoms": 16, "spacing_from_the_partners_first_layer_A": 1.59}], "pairs_across_the_interface": {"Mo-O": {"shortest_A": 2.06, "within_2.64_A": {"pairs_per_nm2": 23.5, "mean_A": 2.2}}, "Mo-Si": {"shortest_A": 2.78, "within_3.18_A": {"pairs_per_nm2": 8.4, "mean_A": 3.01}}}, "parted_face": "The faces keep the interface's own arrangement or number of atoms, so they aren't both perfect.", "work_of_adhesion_against_a_perfect_face_J_m2": 6.02, "work_of_parting_one_layer_within_the_wire_J_m2": 5.9, "bonds_that_the_partners_bare_face_formed_A": {"O-O": [1.44, 1.45, 1.61, 1.62]}, "partner": "Every layer of it has distorted, by 0.21 to 0.85 Å.", "found_by": "learned potentials' searches over translations and the number of the wire's atoms, with the lowest forms relaxed in r²SCAN. The orientation and termination were chosen, and the interface was kept sharp."}, "in_the_perfect_crystal": [{"form": "in place of Mo", "r²SCAN": {"site_without_the_guest": {"neighbours": "14 Mo at a mean 2.91 Å", "Voronoi_volume_A3": 15.6}, "guest_off_that_site_A": 0.47, "guest_to_neighbours_A": {"Mo": [2.49, 2.49, 2.49, 2.49, 2.77, 3.04, 3.05, 3.05, 3.05]}, "guest_Voronoi_volume_A3": 15.7, "largest_move_of_the_host_A": 0.09, "guest_Bader_charge_e": -0.8}}], "at_the_interface": [{"form": "interstitial, 0.9 Å from the plane, towards the SiO2", "such_places_per_nm2": 0.84, "r²SCAN": {"nearest_site_of_the_clean_cell_A": 2.29, "guest_to_neighbours_A": {"Mo": [2.43, 2.43, 2.52], "O": [2.74, 2.75, 2.86, 2.92, 2.97, 3.01, 3.34], "Si": [3.1, 3.14, 3.34, 3.5]}, "guest_Voronoi_volume_A3": 16.8, "largest_move_of_the_host_A": 0.6, "guest_Bader_charge_e": -0.58, "segregation_energy_eV": -4.47}}, {"form": "off its site, 0.4 Å from the plane, towards the SiO2, with one Mo site left empty 1.7 Å away", "such_places_per_nm2": 0.84, "r²SCAN": {"site_without_the_guest": {"neighbours": "1 O at a mean 2.09 Å and 10 Mo at a mean 2.84 Å", "Voronoi_volume_A3": 15.6}, "guest_off_that_site_A": 1.71, "guest_to_neighbours_A": {"Mo": [2.4, 2.45], "O": [2.75, 2.94, 3.1, 3.12, 3.17, 3.18, 3.22, 3.23], "Si": [3.02, 3.4, 3.63, 3.77]}, "guest_Voronoi_volume_A3": 19.8, "largest_move_of_the_host_A": 0.83, "guest_Bader_charge_e": -0.6, "segregation_energy_eV": -4.37}}, {"form": "interstitial, 0.9 Å from the plane, towards the SiO2", "such_places_per_nm2": 0.84, "r²SCAN": {"nearest_site_of_the_clean_cell_A": 2.19, "guest_to_neighbours_A": {"Mo": [2.43, 2.43, 2.52], "O": [2.67, 2.74, 2.84, 2.91, 2.96, 3.23], "Si": [3.08, 3.32, 3.37, 3.57]}, "guest_Voronoi_volume_A3": 17.4, "largest_move_of_the_host_A": 0.63, "guest_Bader_charge_e": -0.57, "segregation_energy_eV": -4.28}}, {"form": "interstitial, 1.0 Å from the plane, towards the SiO2", "such_places_per_nm2": 0.84, "r²SCAN": {"nearest_site_of_the_clean_cell_A": 1.99, "guest_to_neighbours_A": {"Mo": [2.34, 2.47, 2.62], "O": [2.68, 2.72, 2.91, 3.0, 3.12, 3.23, 3.23], "Si": [2.9, 3.42, 3.57]}, "guest_Voronoi_volume_A3": 17.6, "largest_move_of_the_host_A": 0.85, "guest_Bader_charge_e": -0.56, "segregation_energy_eV": -4.19}}, {"form": "interstitial, 1.0 Å from the plane, towards the SiO2", "such_places_per_nm2": 0.84, "r²SCAN": {"nearest_site_of_the_clean_cell_A": 2.0, "guest_to_neighbours_A": {"Mo": [2.33, 2.48, 2.61], "O": [2.69, 2.72, 2.94, 2.97, 3.01, 3.18, 3.28, 3.31], "Si": [2.87, 3.27, 3.54]}, "guest_Voronoi_volume_A3": 17.1, "largest_move_of_the_host_A": 0.8, "guest_Bader_charge_e": -0.57, "segregation_energy_eV": -4.12}}, {"form": "interstitial, 0.5 Å from the plane", "such_places_per_nm2": 0.84, "r²SCAN": {"nearest_site_of_the_clean_cell_A": 2.54, "guest_to_neighbours_A": {"Mo": [2.59, 2.63, 2.66, 2.67, 3.06], "O": [2.83, 2.89, 2.99, 3.01, 3.07, 3.17, 3.38], "Si": [3.15, 3.58]}, "guest_Voronoi_volume_A3": 17.3, "largest_move_of_the_host_A": 0.6, "guest_Bader_charge_e": -0.65, "segregation_energy_eV": -3.75}}], "lowest_form": {"segregation_energy_eV": {"r²SCAN": -4.47, "PBEsol": -4.0, "RPBE": -3.75}, "agreement": "The methods agree on the sign. In r²SCAN, PBEsol and RPBE the interface binds the guest. They span 0.72 eV, or 16% of the largest."}, "cohesion": {"method": "The cell is parted between its two materials by 13 Å of vacuum, with a dipole correction, and relaxed. The change in the work of separation is the guest's energy on the faces less that in its lowest form at the interface (Rice and Wang's measure), so a positive one strengthens it and a negative one embrittles it. This is ideal brittle parting, with no plasticity, and it matters only as far as the guest gathers there. r²SCAN relaxed 7 of the potential's forms on the faces. The two materials stay joined at the cell's second interface.", "lab_check": "This sort missed its lab check, of the sign of a guest's effect on adhesion. With the guest in the lowest form that counted on either face, r²SCAN (in some cases r²SCAN+rVV10) had the right sign in 12 of 13 cases where it lowers a measured adhesion, and in 6 of 11 where it raises one (3 of 11 before we found values on oxides' faces unsound, and stopped counting them). With the guest kept on the wire's face those were 9 of 13 and 9 of 11. Most of the measurements are loose, and a bare face can be far more reactive than a real one.", "doubts": ["The bare oxygen-rich face is far more reactive than a real one, and the lowest way of pairing its oxygens wasn't searched for.", "Some of these results are doubtful; see the notes after them."], "with_the_guest_on_the_face_of_the_wire": {"form": "added, 1.5 Å beyond the outermost plane of the face of Mo", "r²SCAN": {"guest_to_neighbours_A": {"Mo": [2.45, 2.71, 2.74]}, "largest_move_of_the_host_A": 0.08, "guest_Bader_charge_e": -0.66, "change_in_work_function_eV": 0.02, "segregation_energy_eV": -6.63}, "change_in_work_of_separation_eV_per_guest": {"r²SCAN": -2.16, "PBEsol": -1.97, "RPBE": -2.45}, "at_this_coverage": {"r²SCAN": {"J_m2": -0.29, "percent_of_the_clean_work": -4.8}}, "agreement": "The methods agree on the sign. In r²SCAN, PBEsol and RPBE it lowers the work of this parting, which may not be the easiest. They span 0.48 eV, or 20% of the largest."}, "with_the_guest_on_the_face_of_the_other_material": "No value is given. That parting may be the easier one.", "notes_on_the_results": {"doubts": ["In r²SCAN, PBEsol and RPBE, on the faces, the cell without the guest is magnetic, and the guest can change its moments.", "The clean Mo parts more easily within itself, so this isn't where the joint would break, and its own atoms may also gain by staying on the other face.", "So its faces are metastable, and the value of a guest that disturbs them is unsure by up to about 4.3 eV."]}}, "structure": {"about": "The lowest form at the interface, relaxed in r²SCAN, in Å, from the guest outwards. The interface is normal to z.", "cell": [[-5.457, 7.718, 0.0], [-11.824, -5.145, 0.0], [0.071, -0.825, 23.797]], "atoms": "Cl 0.00 0.00 0.00; Mo 1.34 -0.74 -1.88; Mo -1.52 -0.71 -1.76; Mo 0.45 1.77 -1.74; O 1.81 -0.10 2.05; O -2.74 0.12 -0.21; O -0.87 2.70 -0.34; O -1.73 -1.61 1.72; O 2.48 -1.61 -0.26; O 1.10 2.36 1.52; Si 2.90 -0.56 0.95; Si 1.12 1.23 2.67; Si -3.03 -1.01 0.97; O -0.37 0.92 3.19; O 0.50 -3.43 0.04; Si 0.04 3.38 0.88; O 3.46 0.66 0.04; Mo -0.70 -3.11 -1.73; Mo -2.55 2.02 -1.65; Mo 2.88 1.83 -1.59; Mo -0.57 0.60 -3.88; Si -1.41 -2.77 2.81; Mo 2.02 -3.45 -1.51; Mo 0.35 -1.99 -3.88; O -3.83 -2.12 0.09; O -0.11 -2.43 3.69; O -0.94 3.85 2.06; O -3.93 -0.31 2.11; Mo 2.21 0.57 -3.89; Mo 4.17 -0.65 -1.62; O 4.00 -1.32 1.84; O 0.76 4.55 0.04; Mo -4.38 -0.70 -1.58; O 1.96 1.77 3.92; O -1.17 -4.15 2.01; Si -0.08 -4.67 0.93; Mo -3.19 -3.16 -1.60; Si -1.39 1.17 4.42; Mo -0.53 4.56 -1.75; O -2.83 1.46 3.76; O 2.39 -2.96 3.22; O 3.57 3.48 -0.31; Mo -2.45 -1.95 -3.92; Si -4.11 1.12 2.84; Mo -3.29 0.60 -3.88; Mo 1.26 3.20 -3.88; Mo -1.49 3.17 -3.85; O -4.35 2.27 1.73; Mo 2.13 4.47 -1.66; Si 1.31 -2.67 4.39; Mo 3.10 -2.00 -3.86; Si 3.90 -2.59 2.82; O -2.67 -2.92 3.77; O -1.36 -0.16 5.34; O 1.71 -1.32 5.17; Mo -5.14 1.80 -1.87; O 5.82 -0.50 0.01; O 5.22 2.33 1.50; O -0.99 2.44 5.34; O 4.51 1.15 3.76; Si 3.33 1.69 4.74; Si 4.68 3.71 0.92; O -6.01 -0.66 0.05; O -3.75 -4.80 -0.33; Mo -1.49 -4.56 -3.87; Mo 4.92 0.60 -3.80; Mo 1.26 -0.68 -6.11; O 1.75 4.88 3.54; Mo -1.47 -0.69 -6.12; Mo 3.97 3.15 -3.86; O 4.06 4.42 2.22; Mo 0.35 1.89 -6.12; Mo -2.37 -5.84 -1.68; Mo -4.21 3.18 -3.89; O -6.30 2.07 -0.12; Si 5.75 1.70 2.87; O -5.39 0.97 3.78; O 4.72 -2.23 4.15; Si -3.92 -2.60 4.73; Mo -5.14 -1.98 -3.80; O -3.69 -1.24 5.57; O 3.15 0.70 6.00; O 1.32 -3.93 5.41; Mo -2.38 1.89 -6.11; Si -2.35 -0.86 6.41; Si 2.35 -0.61 6.46; Si 3.05 5.53 2.82; O -5.25 -2.44 3.83; Mo -0.57 -3.26 -6.14; Mo 6.76 -0.70 -1.79; Mo 3.08 1.89 -6.11; O 3.57 3.18 5.28; O 6.76 0.56 2.32; Si 7.11 -0.21 0.94; Mo -6.03 0.59 -3.94; Mo -6.99 -0.62 -1.77; Mo 2.17 -3.26 -6.11; Mo 5.80 -1.98 -3.92; Mo -4.20 -4.53 -3.88; Si -0.24 3.20 6.56; Mo 4.00 -0.69 -6.10; O 0.71 4.35 5.97; Mo -4.21 -0.68 -6.11; O 1.14 -0.28 7.49; Mo -0.56 4.46 -6.12; Mo 3.07 5.74 -3.91; O -1.78 -2.21 7.08; Mo -3.29 -3.26 -6.10; O -0.94 -5.18 5.62; O 0.78 2.25 7.36; Mo 2.17 4.45 -6.10; O -4.03 -3.80 5.79; Si 0.37 -4.72 6.46; O -2.54 0.14 7.63; O 3.43 -1.54 7.20; Si 6.22 -2.35 4.73; Mo -5.12 1.89 -6.12; Si -6.62 1.17 4.79; O 8.03 -1.41 1.50; Mo -0.57 0.61 -8.34; Si 0.80 1.02 8.39; O -4.42 1.69 7.12; Mo 0.36 -1.98 -8.35; O 0.07 -3.78 7.71; O 6.73 -0.93 5.27; O -1.31 3.76 7.63; Mo 2.17 0.60 -8.33; Mo 5.81 1.89 -6.10; Si 4.37 3.88 6.50; Mo -2.39 -5.83 -6.12; O -6.62 -0.05 5.84; Mo -2.40 -1.95 -8.34; Si -1.08 -2.89 8.37; O -7.98 1.25 3.93; Mo 1.26 3.17 -8.34; Mo -3.30 0.61 -8.36; Mo -1.48 3.17 -8.35; Mo 3.07 -1.96 -8.33; Mo 6.71 -0.67 -6.11; Si -3.66 1.02 8.38; Mo -6.93 -0.70 -6.12; O -0.58 0.96 9.25; O 5.30 2.76 7.15; Si 3.59 -2.63 8.36; O 3.41 4.48 7.65; O -0.40 -1.81 9.39; Mo -1.46 -4.54 -8.35; O 6.11 0.28 7.49; Mo 4.90 0.61 -8.33; Si 7.30 -0.01 6.45; Mo 3.99 3.18 -8.32; O 1.94 1.21 9.54; O -3.29 -5.84 7.25; Mo -4.18 3.17 -8.36; O 2.26 -2.82 9.25; Mo -5.10 -1.98 -8.32; O -3.02 2.11 9.42; Si 5.73 1.66 8.25; O -2.02 -3.81 9.34; Mo -6.01 0.61 -8.34; Mo 5.81 -1.98 -8.32; Mo -4.19 -4.54 -8.33; O -4.48 0.03 9.38; O 4.59 1.24 9.34; Mo 3.08 5.76 -8.34; O -4.84 -2.88 9.06; Mo -1.45 -0.71 -10.55; Mo 1.24 -0.66 -10.59; Mo 0.32 1.91 -10.59; O 4.66 -2.05 9.52; Mo -0.66 -0.30 10.90; Mo -0.58 -3.21 -10.55; Mo -2.35 1.89 -10.64; Mo -1.41 2.21 10.86; Mo 3.10 1.89 -10.57; Mo 4.01 -0.67 -10.51; Mo 2.18 -3.26 -10.58; Mo 0.59 -2.76 10.99; Mo -4.23 -0.66 -10.56; Mo 2.26 -0.13 11.17; Mo 1.32 2.45 11.15; Mo -0.58 4.48 -10.59; Mo -3.28 -3.27 -10.57; Mo -3.24 -0.37 11.11; O -7.04 1.05 9.20; Mo 2.19 4.47 -10.53; Mo -2.42 -2.81 11.15; Mo 3.20 -2.67 11.10; Si -8.44 0.78 8.38; Mo 4.90 -0.19 10.93; Mo -5.15 1.92 -10.66; Mo 4.11 2.38 11.08; Mo -4.22 2.53 11.10; Mo -1.34 -5.31 10.84; Mo 5.79 1.90 -10.55; O 7.68 -1.79 9.55; Mo -5.99 -0.10 10.87; Mo -4.98 -2.84 11.01; Mo 6.68 -0.66 -10.59; Mo 3.17 4.86 11.18; Mo -6.88 -0.69 -10.57; Mo 5.90 -2.87 11.03; Mo -7.81 1.88 -10.60; Mo 7.58 -0.26 11.14"}, "run_times": ["relaxations with the learned potential PET-MAD, which propose the guest's sites, 3 runs (128 to 203 atoms): 167 to 1,701 s each on 16 vCPUs (AMD EPYC).", "r²SCAN relaxation, 4 runs (128 to 129 atoms): 162 to 474 s each on 8 vCPUs (AMD EPYC).", "r²SCAN single point, with a search for lower electronic states, in the DFT code, 14 runs (128 to 204 atoms): 38 to 193 s each on one H200.", "PBEsol stresses of the perfect crystal, for its lattice, in the DFT code (1 atoms): 5 s on 16 vCPUs (AMD EPYC).", "PBEsol single point, with a search for lower electronic states, in the DFT code, 7 runs (128 to 204 atoms): 30 to 107 s each on one H200.", "RPBE stresses of the perfect crystal, for its lattice, in the DFT code (1 atoms): 4 s on 16 vCPUs (AMD EPYC).", "RPBE single point, with a search for lower electronic states, in the DFT code, 9 runs (128 to 204 atoms): 18 to 135 s each on one H200.", "r²SCAN relaxation, 23 runs (203 to 204 atoms): 14 to 98 s each on one H200.", "r²SCAN single point, with a search for lower electronic states, in the DFT code (203 atoms): 56 s on one H100.", "PBEsol single point, with a search for lower electronic states, in the DFT code, 2 runs (203 atoms): 31 to 116 s each on one H100."]}